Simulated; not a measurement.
{"formula": "Ti5Ga3", "space_group": "I4/mcm", "property": "altermagnetism and spin splitting", "method": {"name": "r²SCAN", "program": "dft", "known_error": "Its classing of a given order agreed with a second analysis for all 137 antiferromagnets in our tests, so it is as sure as the calculated order and structure."}, "notes": ["The remaining notes are on the crystal's structure and ground state.", "r²SCAN can give a metal moments that are too large, or that the real one lacks, and can choose the wrong order."], "caution": "The crystal's structure or ground state is in some doubt; see the notes after the results.", "structure": {"cell": {"a": 10.221, "c": 4.963}, "sites": [["Ti", "4b", 0, 0.5, 0.25], ["Ti", "16k", 0.0783, 0.2233, 0], ["Ga", "4a", 0, 0, 0.25], ["Ga", "8h", 0.1633, 0.6633, 0]], "relaxed_in": "r²SCAN", "starting_structure": "a calculated one from the Materials Project"}, "values": {"is_altermagnet": false, "largest_spin_moment_within_a_sphere_μB": 0.74, "best_other_order_less_best_altermagnet_meV_per_magnetic_atom": -49}, "ground_state": {"method": "r²SCAN", "program": "dft", "energy_above_hull_meV_per_atom": 0, "magnetic_order": "antiferromagnetic", "kind_of_order_is_decided_in_this_method": false}, "notes_on_the_results": {"notes": ["In the calculated order, spins are parallel out to 2.95 Å, and opposed in half of the Ti2–Ti2 pairs at 3.25 Å and in half at 3.42 Å. An element's sites are numbered as they come in the structure. The real crystal's pattern can be another.", "It isn't an altermagnet, since a translation takes one spin's atoms to the other's, which makes the two spins' bands the same at every k-point. Of the orders that were searched, the best altermagnet lies 49 meV per magnetic atom higher. That compares the best order of each sort on the structure and k-points of the search's rougher runs, and so leaves out what each gains by relaxing.", "The remaining notes are on the crystal's structure and ground state.", "Learned potentials relaxed some other structures of this formula and put them higher, and DFT didn't calculate them, so one may still be lower.", "The magnetic order is undecided, since the lowest states are too close to rank with confidence.", "In its magnetic order, a distortion shifts atoms by up to 0.01 Å, which is averaged out in the structure that is given."]}}